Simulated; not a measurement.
{"formula": "Ba3ZnNb2O9", "space_group": "P-3m1", "property": "doping limits", "method": {"name": "r²SCAN supercells of the charged native defects, at one k-point, relaxed in VASP, given their energies by single points in our DFT code, corrected for their size, and set against HSE06's band edges", "program": "VASP 6.6.1 for the supercells' structures, with our DFT code for their energies, our DFT code for the band edges and the permittivity, and pydefect 0.10.1 for the correction", "known_error": "Where two crystals' limits differed by 0.75 eV or more, the one with the lower value had reached the higher measured carrier density in 26 of 26 p-type pairs, mostly against three oxides, and 36 of 47 n-type ones, and in wide gaps the limits can be too hopeful by 0.7 eV or more. Those tests had VASP's energies for the supercells, and not our DFT code's. The cells weren't relaxed again in our DFT code, which would usually change the energies only slightly."}, "notes": ["The limits are from vacancies of Ba, Zn, Nb and O; interstitial Ba, Zn, Nb and O; the antisites O on Ba, O on Zn, O on Nb, Ba on O, Zn on O, Nb on O, Nb on Ba, Nb on Zn and Zn on Nb. Net charges are in brackets, with any spin. With its electrons paired, each is taken at its usual charges, or, if it has none, at growing charges of both signs, up to one that is too great for it, and beyond 4 only as far as its ions' full charges lead. Unpaired electrons are tried where one of those states has a level for them. A listed state needn't be the defect's stable one anywhere in the gap, and at a high charge may include carriers that the host traps beside it. The supercell has 90 atoms, and its images lie 10.0 Å apart. There, at one mean-value k-point, away from Γ, VASP relaxed 118 defect structures with PBEsol, and then, with r²SCAN, each defect's best at each charge that it held. A relaxation stops, often at its first step in the second functional, once it is predicted to gain under 4 meV more in the first or 8 meV in the second, and that gain is counted. One that runs out of steps may have up to 50 meV left. The size correction (after Kumagai and Oba) uses a static permittivity of 36 to 60 by axis.", "A limit is the Fermi level at which the first of these native defects costs nothing, and says nothing of whether a dopant dissolves or is shallow.", "Aligned by the mean electrostatic potential, HSE06's valence-band top lies 0.75 eV below r²SCAN's, and its conduction-band bottom 0.31 eV above r²SCAN's, whose gap is 3.29 eV with the supercell's settings. HSE06 can make a gap this wide too narrow, and both limits too hopeful. In our tests the limits were up to 0.7 eV too hopeful in main-group oxides and nitrides, and the gaps fell shortest in salts, while those of titanates and a tantalate were about right. The chemical potentials are bounded by the crystal's competing phases, calculated in our DFT code with r²SCAN at 0 K, and by O₂ at 1000 K and 1 bar, with free energies from CODATA and the NIST-JANAF tables. Any lower form of its own formula is ignored.", "The remaining notes are on the crystal's structure and ground state.", "In a wide-gap oxide of Ti, V, Nb, Ta, Mo or W, the gap in r²SCAN is typically 0 to 15% below the measured edge of absorption, by our tests."], "structure": {"cell": {"a": 5.789, "c": 7.11}, "sites": [["Ba", "1a", 0, 0, 0], ["Ba", "2d", "1/3", "2/3", 0.3352], ["Zn", "1b", 0, 0, 0.5], ["Nb", "2d", "1/3", "2/3", 0.8227], ["O", "3e", 0.5, 0, 0], ["O", "6i", 0.1722, 0.8278, 0.6757]], "relaxed_in": "r²SCAN", "starting_structure": "a calculated one from the Materials Project"}, "values": {"host_band_gap_eV": 4.35, "p_type_limit_above_valence_band_eV": 1.81, "n_type_limit_below_conduction_band_eV": null, "growth_for_these_limits": "the best for each doping"}, "ground_state": {"method": "r²SCAN", "program": "our DFT code", "energy_above_hull_meV_per_atom": 0, "magnetic_order": "none"}, "notes_on_the_results": {"notes": ["The formation energies and limits are from single points in our DFT code with r²SCAN, at the same k-point, on the structures that VASP relaxed in that functional. The elements' energies are our DFT code's too, as the chemical potentials are. The structures, the spins and the orbitals that decide which states count are VASP's. So are r²SCAN's own gap and band edges above.", "p-type limit: 1.81 eV, counted from the valence-band top into the gap. With the Fermi level there, Nb on Zn (3+) costs nothing. This is in the growth that favours p-type doping most, with chemical potentials, counted from the elements at 0 K, of −4.59 eV for Ba, −2.26 eV for Zn, −9.65 eV for Nb and −1.10 eV for O, in equilibrium with O₂ gas at 1000 K and 1 bar, solid BaZnO₂ from the Materials Project and solid Ba₂ZnO₃ from the Materials Project.", "In that growth, with the Fermi level at the valence-band top, the formation energies, in the order in which the donors would pin it, are −5.44 eV for Nb on Zn (3+), −2.75 eV for the O vacancy (2+), an uncertain amount for Nb on O (7+), −1.57 eV for Nb on Zn (2+, spin 1/2), −2.75 eV for Zn on O (4+), −3.80 eV for Nb on O (6+, spin 1/2), −1.48 eV for Ba on O (4+), −0.06 eV for Zn on O (3+, spin 1/2), 0.12 eV for Nb on Ba (3+), 2.04 eV for interstitial Nb (4+, spin 1/2), 3.05 eV for Nb on O (5+), 2.58 eV for interstitial Ba (3+, spin 1/2), 2.03 eV for Zn on O (2+), 5.60 eV for Nb on O (4+, spin 1/2), 3.01 eV for O on Zn (2+), 3.40 eV for Nb on Ba (2+, spin 1/2), 8.75 eV for Nb on O (3+), 3.67 eV for O on Zn (+, spin 1/2), 9.28 eV for Ba on O (2+), 5.35 eV for O on Ba (+, spin 1/2), 12.08 eV for Nb on O (2+, spin 1/2), 6.04 eV for Zn on O (+, spin 1/2) and 15.82 eV for Nb on O (+, spin 1). The energy of interstitial Ba (2+) isn't given, since its structure may not be the lowest. The energy of interstitial Nb (5+) isn't given, since its structure may not be the lowest. The energy of interstitial Zn (2+) isn't given, since its structure may not be the lowest. Where an amount is called uncertain, the potentials at the distant atoms, on which its correction for the supercell's size is aligned, disagree among themselves. Nb on Zn (3+) has 6 O at 2.01 Å, where Zn had 6 O at 2.13 Å.", "n-type limit: not settled, since a calculation gave no energy for interstitial O (2−), which might pin first. The structures that did settle put it at 0.28 eV or more, counted from the conduction-band bottom into the gap. With the Fermi level at that value, the Zn vacancy (2−) costs nothing. This is with chemical potentials, counted from the elements at 0 K, of −3.03 eV for Ba, 0.00 eV for Zn, −2.52 eV for Nb and −3.46 eV for O, in equilibrium with elemental Zn, solid Ba₈ZnNb₆O₂₄ (structure by analogy) and solid BaZn₁₃ from the Materials Project.", "In that growth, with the Fermi level at the conduction-band bottom, the formation energies, in the order in which the acceptors would pin it, are −0.55 eV for the Zn vacancy (2−), −0.81 eV for Zn on Nb (3−), −0.40 eV for the Ba vacancy (2−), 0.08 eV for the Nb vacancy (5−), 0.12 eV for O on Ba (4−), an uncertain amount for O on Zn (4−), 2.49 eV for the Nb vacancy (4−, spin 1/2), 4.61 eV for O on Nb (5−), 1.87 eV for Zn on Nb (2−, spin 1/2), 3.10 eV for O on Zn (3−, spin 1/2), 6.44 eV for O on Nb (4−, spin 1/2), 4.20 eV for O on Zn (2−), 4.32 eV for O on Ba (2−), 8.54 eV for O on Nb (3−), 12.55 eV for Nb on O (3−), 10.11 eV for O on Nb (2−, spin 1/2), 12.53 eV for Nb on O (2−, spin 1/2), 7.26 eV for O on Ba (−, spin 1/2), 7.31 eV for O on Zn (−, spin 1/2), 10.23 eV for Nb on O (−) and 12.77 eV for O on Nb (−). Where an amount is called uncertain, the potentials at the distant atoms, on which its correction for the supercell's size is aligned, disagree among themselves. Where a defect costs more at a greater charge, by these energies it never takes that charge with the Fermi level in the gap. Around the Zn vacancy (2−), its 6 nearest O (at first 2.13 Å away) move about 0.1 Å outwards.", "O on Ba (2+), O on Zn (4+), O on Zn (3+), O on Nb (+) and O on Ba (3−) are left out, since each doesn't hold that charge here, and takes electrons from the valence band or from distant atoms. Ba on O (3+), O on Nb (7−), O on Nb (6−), Ba on O (2−), Ba on O (−), Zn on O (2−) and Zn on O (−) are left out, since each doesn't hold that charge here, and gives electrons to the conduction band or to distant atoms. Whether a defect holds a charge was tested only in PBEsol or r²SCAN, so a state that is left out might be held with the Fermi level between r²SCAN's band edge and HSE06's. One of the runs for O on Ba (4−) gave no usable energy, so a cheaper form may have been missed."]}, "run_times": {"this_property": ["Our DFT code, r²SCAN single point (15 atoms, 4×4×4 k-mesh): 7 s on 4 vCPUs (AMD EPYC).", "Our DFT code, HSE06 single point with band energies (15 atoms, 36 k-points, bands at 2 k-points): 39 s on 16 vCPUs (AMD EPYC).", "Our DFT code, r²SCAN single point with band energies (15 atoms, 100 k-points, bands at 4 k-points): 12 s on 4 vCPUs (AMD EPYC).", "Our DFT code, r²SCAN DFPT Γ-point phonons, permittivity and Born charges with their ground state (15 atoms, 4×4×4 k-mesh, further k-points of its own for the field's response): 24 s on 16 vCPUs (AMD EPYC).", "pydefect, finite-size charge corrections, 164 runs: 1 to 4 s each on 4 vCPUs, summing to 7.2 min.", "Our DFT code, r²SCAN single point, 48 runs (1 k-point): from 36 s (90 atoms, charged cell) to 4.7 min (89 atoms, spin-polarised, charged cell) on 4 vCPUs (Intel Xeon), summing to 73 min.", "Its runs, timed or not, include those on the perfect crystal, and any on an element, but not those behind its hull of competing phases."]}}